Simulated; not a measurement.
{"formula": "LaSc2S3", "space_group": "P-3m1", "property": "plasma frequency and Fermi velocity", "method": {"name": "r²SCAN", "program": "The DFT code and BoltzTraP2 26.3.1", "known_error": "In our tests on 28 metals, its plasma frequencies missed the measured ones by 13% in the median and were mostly too high, most of all in the magnets Fe and FeSn, at 1.7 and 2.6 times the measured."}, "notes": ["BoltzTraP2 interpolated the bands from 449 irreducible k-points. The sums over the Fermi surface are at 300 K, without spin–orbit coupling. The plasma frequency is Drude's, unscreened. All electrons are taken to have one mean free path λ, which isn't calculated. Correlations that make electrons heavier are left out."], "structure": {"cell": {"a": 3.785, "c": 9.709}, "sites": [["La", "1a", 0, 0, 0], ["Sc", "2d", "1/3", "2/3", 0.344], ["S", "1b", 0, 0, 0.5], ["S", "2d", "1/3", "2/3", 0.7997]], "relaxed_in": "r²SCAN", "starting_structure": "a calculated one from the Open Quantum Materials Database"}, "values": {"plasma_frequency_eV": 5.08, "rms_fermi_velocity_1e5_m_per_s": 6.03, "resistivity_times_mean_free_path_1e-16_ohm_m2": 13.0, "lowest_plasma_frequency_eV": 4.84, "highest_plasma_frequency_eV": 5.51, "resistivity_times_mean_free_path_along_best_axis_1e-16_ohm_m2": 11.7, "resistivity_times_mean_free_path_along_worst_axis_1e-16_ohm_m2": 13.7}, "ground_state": {"method": "r²SCAN", "program": "dft", "energy_above_hull_meV_per_atom": 40, "magnetic_order": "none"}, "notes_on_the_results": {"notes": ["The plasma frequency is 4.84 eV in the ab plane and 5.51 along c, with a root mean square of 5.08. On their own k-mesh, these sums have 0.55 states per eV and atom at the Fermi level.", "The resistivity times λ is 13.7 × 10⁻¹⁶ Ω m² in the ab plane and 11.7 along c, with a harmonic mean of 13.0."]}, "run_times": {"this_property": ["r²SCAN single point with band energies, 2 runs (6 atoms, 432 k-points): 10 s (bands at 69 k-points) and 12 s (bands at 204 k-points) on 4 vCPUs (AMD EPYC).", "r²SCAN single point with band energies, 3 runs (6 atoms, 432 k-points): from 6 s (bands at 449 k-points) to 8 s (bands at 320 k-points) on 16 vCPUs (AMD EPYC), summing to 22 s.", "BoltzTraP2, band interpolation and Boltzmann transport, 3 runs (6 atoms, 5 bands): from 7 s (69 irreducible k-points) to 9 s (449 irreducible k-points) on 4 vCPUs (AMD EPYC), summing to 25 s.", "Together these used 9.0 vCPU-minutes."]}}